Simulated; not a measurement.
{"formula": "ZrCuAgAl", "space_group": "F-43m", "property": "optical response and colour of a metal", "method": {"name": "r²SCAN", "program": "dft", "known_error": "In our tests on 21 metals, its reflectance near 633 nm missed the measured one by 4 percentage points in the median, but by 19 to 28 in copper, TiN and AuAl₂, and in an earlier test by 38 in VN."}, "notes": ["The spectrum is that of independent particles, without local fields or spin–orbit coupling. The free electrons' damping isn't calculated, but taken as 0.1 eV. The transitions between bands are smeared by 0.1 eV, and their lifetimes, which would smooth peaks and dips, are left out.", "A reflectance is a flat surface's at normal incidence, and the colour is that of its mirror reflection in daylight. They and ε are means over polarisations. The film is free-standing and has that mean ε, and the sunlight is AM1.5G. The sphere is far smaller than the wavelength, and a value for a range is a mean over photon energy. The dip is the lowest clear local minimum from 390 to 750 nm, and its place is only rough.", "r²SCAN puts the filled d bands of Cu and Ag too high, so any transitions from them begin too low, in a true metal by some tenths of an eV.", "The lowest plasmon is taken as the first energy at which ε₁ rises through zero with an ε₂ under 2, or under 5 if that zero is sharp. The strongest peak of energy loss can lie far higher. Over 8 eV ε₁ often grazes zero, so the plasmon can be many eV wide, and another zero could have counted. Its energy hasn't been tested against measurement."], "structure": {"cell": {"a": 6.418}, "sites": [["Zr", "4a", 0, 0, 0], ["Cu", "4c", 0.25, 0.25, 0.25], ["Ag", "4d", 0.75, 0.75, 0.75], ["Al", "4b", 0.5, 0.5, 0.5]], "relaxed_in": "r²SCAN", "starting_structure": "a calculated one from the Open Quantum Materials Database"}, "values": {"unscreened_plasma_energy_of_free_electrons_eV": 5.24, "lowest_plasmon_eV": 14.25, "interband_onset_eV": 0.5, "reflectance_percent": {"450 nm": 43, "550 nm": 40, "633 nm": 50, "650 nm": 51}, "permittivity_at_633_nm": {"ε1": -0.41, "ε2": 16}, "dip_in_reflectance": {"wavelength_nm": 400, "reflectance_percent": 38}, "interband_ε2": {"0.5 eV": 0.97, "0.75 eV": 5.0, "1 eV": 11, "1.25 eV": 16, "1.5 eV": 20, "2 eV": 14, "3 eV": 11, "5 eV": 13}, "plasmonic_quality_−ε1/ε2_at_633_nm": 0.03, "colour_CIELAB": {"L*": 71, "a*": 8, "b*": 1, "C*": 8}, "sunlight_absorbed_by_an_opaque_piece_percent": 49, "daylight_through_a_10_nm_film_percent": 35, "absorption_of_a_small_sphere_in_water_um2_per_um3": {"400 to 700 nm": 15, "700 to 1350 nm": 7.0}, "mean_interband_ε2_from_800_to_2500_nm": 11}, "ground_state": {"method": "r²SCAN", "program": "dft", "energy_above_hull_meV_per_atom": 121, "magnetic_order": "none"}, "notes_on_the_results": {"notes": ["The mean ε₁ first rises through zero at 1.03 eV, but with an ε₂ of 14 that is too damped to count as a plasmon. The lowest zero that is sharp, or has little loss, is the plasmon at 14.25 eV.", "Up to 8 eV, the mean ε₂ of the transitions between bands has local peaks of 20 at 1.6 eV, 14 at 2.8 eV, 16 at 3.5 eV and 13 at 4.8 eV. It first reaches 1 at 0.50 eV. A clear window, in which it stays under 1 just above the plasmon, is looked for only where the plasmon lies under 5 eV.", "Between 0.5 and 5 eV, a small sphere of it in water absorbs with its most prominent peak at 3.00 eV, where its cross-section for each volume is 20 μm² per μm³ and ε is 3.8 + 11i. By 5 eV that cross-section has risen further, to 41. The sphere's plasmon needs ε₁ near −3.5 and a small ε₂."]}, "run_times": {"this_property": ["r²SCAN single point with independent-particle optics (4 atoms, 1,024 k-points, 53 bands, k·p interpolation between the k-points): 38 s on 4 vCPUs (Intel Xeon)."]}}